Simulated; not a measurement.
{"formula": "Y3RuAg2", "space_group": "P4/mmm", "property": "orbital make-up of the electronic states", "method": {"name": "r²SCAN, with Löwdin's projections of the states", "program": "our DFT code", "known_error": "In our tests on 61 crystals, our DFT code and VASP agreed within 0.05 eV on a centre and 1 point on a share nine times in ten, but another choice of orbitals often changes a share by 10 to 60% of itself, and typically moves a centre by 0.1 eV, or by 0.3 for an early metal's d and 0.7 for a metal's p."}, "notes": ["Our DFT code projects the states on free atoms' orbitals, made orthogonal by Löwdin's method, and our own script averages over energy, so counts and shares are approximate.", "A shell's centre is the mean energy of the middle 80% of its filled states, over all its element's atoms, and its marks are the means around their 10% and 90% points. Its count includes its share of the bonds, so a formally empty shell has one too.", "Energies are from the Fermi level, and states are counted down to −12 eV, or −17 for Y 4d. A shell may have gaps between its marks, so its centre is a mean and needn't be a level. Weight in a distant band can pull a mark far out, and the centre too.", "Densities of states are of both spins, and are converged to about 5%, except beside narrow peaks and in dips. Those at the Fermi level are averaged over about 0.1 eV, so beside a steep edge they take in its tail.", "The rest of the states lies in shells that aren't named, such as most elements' outer s, or in no orbital, as between the atoms. Most metals' empty p shells aren't projected on, so their neighbours' counts and shares take in part of that weight.", "The d shell of Y is wide enough to take in part of the neighbours' states, so its weight in the filled states and at the Fermi level can be too high."], "structure": {"cell": {"a": 3.495, "c": 10.963}, "sites": [["Y", "1a", 0, 0, 0], ["Y", "2g", 0, 0, 0.3506], ["Ru", "1d", 0.5, 0.5, 0.5], ["Ag", "2h", 0.5, 0.5, 0.1728]], "relaxed_in": "r²SCAN", "starting_structure": "a calculated one from the Alexandria database"}, "values": {"filled_shells": {"Y 4d": {"electrons_per_atom": 2.1, "centre_eV": -1.94, "lower_mark_eV": -4.7, "upper_mark_eV": -0.3}, "Ru 4d": {"electrons_per_atom": 7.5, "centre_eV": -1.83, "lower_mark_eV": -2.8, "upper_mark_eV": -1.1}, "Ag 4d": {"electrons_per_atom": 9.7, "centre_eV": -5.31, "lower_mark_eV": -5.6, "upper_mark_eV": -4.8}}, "states_at_the_fermi_level_per_eV_per_atom": 0.62, "mean_states_per_eV_per_atom_in_ranges_from_the_fermi_level": {"−1.5 to 0 eV": 0.66, "−0.3 to 0 eV": 0.57, "0 to 0.3 eV": 0.62, "0 to 1.5 eV": 0.71}, "shares_at_the_fermi_level_percent": {"Y 4d": 56, "Ru 4d": 9, "Ag 4d": 4, "the rest": 31}, "states_at_the_fermi_level_per_eV_per_atom_of_its_element": {"Y 4d": 0.7, "Ru 4d": 0.35, "Ag 4d": 0.066}}, "ground_state": {"method": "r²SCAN", "program": "our DFT code", "energy_above_hull_meV_per_atom": 10, "magnetic_order": "none"}, "notes_on_the_results": {"notes": ["Within 1.5 eV of the Fermi level the density of states, per eV and atom and averaged over about 0.1 eV, is highest (1.39) at the lower end of that range. Within 1.5 eV of the Fermi level it is lowest (0.45) at −0.80 eV."]}, "run_times": {"this_property": ["Our DFT code, r²SCAN single point with density of states (6 atoms, 400 k-points, 2,166-point k-mesh for the density of states): 32 s on 4 vCPUs (AMD EPYC)."]}}